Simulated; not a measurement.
{"series": "Responses to fields and strains: AlN with 2n Mg on cation sites and n Ta on cation sites, in a cell of 48 formula units, stress-free", "what_changes": "the number n", "about": "These values are gathered from the members' own records, and the series may have further members that aren't given here. A pair of members is compared in the methods that have both. The methods disagree on it if two put it in opposite orders, each by more than any stated margin, and it's otherwise too close to tell if one is within that margin. Signs are counted likewise. A percentage is null where the mean size is within the margin. Agreement between methods doesn't show that they're right.", "quantities": [{"quantity": "the wurtzite phase's static permittivity along c", "methods_and_checks": ["DFT, for one domain at 0 K, from structures that the learned potential PET-MAD proposed. Each functional has its own relaxations. Against measurements, the static permittivity of stress-free cells in r²SCAN+rVV10 had errors of −35 to +15% (9 values) in AlN and its alloys."], "members": [{"member": "n = 0 (Al48N48)", "r²SCAN+rVV10": 9.15, "r²SCAN": 9.17, "PBEsol": 9.79, "LDA": 9.53, "HSE06": 9.15}, {"member": "n = 1 (Al45Mg2TaN48)", "r²SCAN+rVV10": 9.59, "r²SCAN": 9.61, "PBEsol": 10.3, "LDA": 10.04, "HSE06": 9.59}, {"member": "n = 2 (Al42Mg4Ta2N48)", "r²SCAN+rVV10": 9.8, "r²SCAN": 9.81, "PBEsol": 10.51, "LDA": 10.26, "HSE06": 9.8}, {"member": "n = 4 (Al36Mg8Ta4N48)", "r²SCAN+rVV10": 10.33, "r²SCAN": 10.34, "PBEsol": 11.14, "LDA": 10.9, "HSE06": 10.32}, {"member": "n = 6 (Al30Mg12Ta6N48)", "r²SCAN+rVV10": 11.2, "r²SCAN": 11.18, "PBEsol": 12.12, "LDA": 11.97, "HSE06": 11.16}, {"member": "n = 8 (Al24Mg16Ta8N48)", "r²SCAN+rVV10": 13.02, "r²SCAN": 12.66, "PBEsol": 14.65, "HSE06": 12.84}], "agreement": {"margin": 0.05, "all methods": {"on_each_member's_sign": {"agree": 6, "disagree": 0}, "on_each_pair's_order": {"agree": 15, "disagree": 0}}, "r²SCAN against r²SCAN+rVV10": {"on_each_member's_sign": {"agree": 6, "disagree": 0}, "on_each_pair's_order": {"agree": 15, "disagree": 0}, "mean_difference": -0.0533, "mean_absolute_difference_as_percent_of_the_mean_size": 0.7, "mean_absolute_difference_in_changes_between_members_as_percent_of_their_mean_size": 8.2}, "PBEsol against r²SCAN+rVV10": {"on_each_member's_sign": {"agree": 6, "disagree": 0}, "on_each_pair's_order": {"agree": 15, "disagree": 0}, "mean_difference": 0.903, "mean_absolute_difference_as_percent_of_the_mean_size": 8.6, "mean_absolute_difference_in_changes_between_members_as_percent_of_their_mean_size": 23.0}, "HSE06 against r²SCAN+rVV10": {"on_each_member's_sign": {"agree": 6, "disagree": 0}, "on_each_pair's_order": {"agree": 15, "disagree": 0}, "mean_difference": -0.0383, "mean_absolute_difference_as_percent_of_the_mean_size": 0.4, "mean_absolute_difference_in_changes_between_members_as_percent_of_their_mean_size": 4.2}, "LDA against r²SCAN+rVV10": {"on_each_member's_sign": {"agree": 5, "disagree": 0}, "on_each_pair's_order": {"agree": 10, "disagree": 0}, "mean_difference": 0.526, "mean_absolute_difference_as_percent_of_the_mean_size": 5.3, "mean_absolute_difference_in_changes_between_members_as_percent_of_their_mean_size": 18.6}}}, {"quantity": "the wurtzite phase's e33, in C/m²", "methods_and_checks": ["DFT, for one domain at 0 K, from structures that the learned potential PET-MAD proposed. Each functional has its own relaxations. Against measurements, the constants e of stress-free cells in r²SCAN+rVV10 had errors of −13 to +24% (14 values) in AlN and its alloys."], "members": [{"member": "n = 0 (Al48N48)", "r²SCAN+rVV10": 1.51, "r²SCAN": 1.46, "PBEsol": 1.59, "LDA": 1.64, "HSE06": 1.53}, {"member": "n = 1 (Al45Mg2TaN48)", "r²SCAN+rVV10": 1.62, "r²SCAN": 1.57, "PBEsol": 1.7, "LDA": 1.77, "HSE06": 1.64}, {"member": "n = 2 (Al42Mg4Ta2N48)", "r²SCAN+rVV10": 1.71, "r²SCAN": 1.65, "PBEsol": 1.78, "LDA": 1.87, "HSE06": 1.73}, {"member": "n = 4 (Al36Mg8Ta4N48)", "r²SCAN+rVV10": 1.81, "r²SCAN": 1.75, "PBEsol": 1.9, "LDA": 2.0, "HSE06": 1.81}, {"member": "n = 6 (Al30Mg12Ta6N48)", "r²SCAN+rVV10": 2.05, "r²SCAN": 1.95, "PBEsol": 2.15, "LDA": 2.31, "HSE06": 2.03}, {"member": "n = 8 (Al24Mg16Ta8N48)", "r²SCAN+rVV10": 3.06, "r²SCAN": 2.78, "PBEsol": 3.41, "HSE06": 2.96}], "agreement": {"margin": 0.015, "all methods": {"on_each_member's_sign": {"agree": 6, "disagree": 0}, "on_each_pair's_order": {"agree": 15, "disagree": 0}}, "r²SCAN against r²SCAN+rVV10": {"on_each_member's_sign": {"agree": 6, "disagree": 0}, "on_each_pair's_order": {"agree": 15, "disagree": 0}, "mean_difference": -0.1, "mean_absolute_difference_as_percent_of_the_mean_size": 5.1, "mean_absolute_difference_in_changes_between_members_as_percent_of_their_mean_size": 14.2}, "PBEsol against r²SCAN+rVV10": {"on_each_member's_sign": {"agree": 6, "disagree": 0}, "on_each_pair's_order": {"agree": 15, "disagree": 0}, "mean_difference": 0.128, "mean_absolute_difference_as_percent_of_the_mean_size": 6.5, "mean_absolute_difference_in_changes_between_members_as_percent_of_their_mean_size": 16.1}, "HSE06 against r²SCAN+rVV10": {"on_each_member's_sign": {"agree": 6, "disagree": 0}, "on_each_pair's_order": {"agree": 15, "disagree": 0}, "mean_difference": -0.01, "mean_absolute_difference_as_percent_of_the_mean_size": 1.5, "mean_absolute_difference_in_changes_between_members_as_percent_of_their_mean_size": 8.1}, "LDA against r²SCAN+rVV10": {"on_each_member's_sign": {"agree": 5, "disagree": 0}, "on_each_pair's_order": {"agree": 10, "disagree": 0}, "mean_difference": 0.178, "mean_absolute_difference_as_percent_of_the_mean_size": 10.2, "mean_absolute_difference_in_changes_between_members_as_percent_of_their_mean_size": 23.6}}}, {"quantity": "the wurtzite phase's d33 with its plane clamped, in pm/V", "methods_and_checks": ["DFT, for one domain at 0 K, from structures that the learned potential PET-MAD proposed. Each functional has its own relaxations. Against measurements, the constants d of stress-free cells in r²SCAN+rVV10 had errors of −22 to +28% (9 values) in AlN and its alloys."], "members": [{"member": "n = 0 (Al48N48)", "r²SCAN+rVV10": 3.92, "r²SCAN": 3.81, "PBEsol": 4.48, "LDA": 4.43, "HSE06": 4.02}, {"member": "n = 1 (Al45Mg2TaN48)", "r²SCAN+rVV10": 4.58, "r²SCAN": 4.43, "PBEsol": 5.23, "LDA": 5.22, "HSE06": 4.68}, {"member": "n = 2 (Al42Mg4Ta2N48)", "r²SCAN+rVV10": 5.23, "r²SCAN": 5.05, "PBEsol": 5.96, "LDA": 5.99, "HSE06": 5.35}, {"member": "n = 4 (Al36Mg8Ta4N48)", "r²SCAN+rVV10": 6.38, "r²SCAN": 6.12, "PBEsol": 7.31, "LDA": 7.41, "HSE06": 6.42}, {"member": "n = 6 (Al30Mg12Ta6N48)", "r²SCAN+rVV10": 8.82, "r²SCAN": 8.33, "PBEsol": 10.27, "LDA": 10.7, "HSE06": 8.84}, {"member": "n = 8 (Al24Mg16Ta8N48)", "note": "Its own record lists a doubt. The wurtzite phase's softest strain has a modulus of 67 GPa in r²SCAN+rVV10, 76 GPa in r²SCAN, 41 GPa in PBEsol and 69 GPa in HSE06, so the constants d that involve it are uncertain.", "r²SCAN+rVV10": 21.69, "r²SCAN": 18.3, "PBEsol": 30.65, "HSE06": 21.16}], "agreement": {"margin": 0.05, "all methods": {"on_each_member's_sign": {"agree": 6, "disagree": 0}, "on_each_pair's_order": {"agree": 15, "disagree": 0}}, "r²SCAN against r²SCAN+rVV10": {"on_each_member's_sign": {"agree": 6, "disagree": 0}, "on_each_pair's_order": {"agree": 15, "disagree": 0}, "mean_difference": -0.763, "mean_absolute_difference_as_percent_of_the_mean_size": 9.0, "mean_absolute_difference_in_changes_between_members_as_percent_of_their_mean_size": 17.0}, "PBEsol against r²SCAN+rVV10": {"on_each_member's_sign": {"agree": 6, "disagree": 0}, "on_each_pair's_order": {"agree": 15, "disagree": 0}, "mean_difference": 2.21, "mean_absolute_difference_as_percent_of_the_mean_size": 26.2, "mean_absolute_difference_in_changes_between_members_as_percent_of_their_mean_size": 43.4}, "HSE06 against r²SCAN+rVV10": {"on_each_member's_sign": {"agree": 6, "disagree": 0}, "on_each_pair's_order": {"agree": 15, "disagree": 0}, "mean_difference": -0.025, "mean_absolute_difference_as_percent_of_the_mean_size": 1.8, "mean_absolute_difference_in_changes_between_members_as_percent_of_their_mean_size": 3.5}, "LDA against r²SCAN+rVV10": {"on_each_member's_sign": {"agree": 5, "disagree": 0}, "on_each_pair's_order": {"agree": 10, "disagree": 0}, "mean_difference": 0.964, "mean_absolute_difference_as_percent_of_the_mean_size": 16.7, "mean_absolute_difference_in_changes_between_members_as_percent_of_their_mean_size": 27.0}}}, {"quantity": "the wurtzite phase's thickness coupling kt², in %", "methods_and_checks": ["DFT, for one domain at 0 K, from structures that the learned potential PET-MAD proposed. Each functional has its own relaxations. Against measurements, the coupling of stress-free cells in r²SCAN+rVV10 had errors of −4 to +94% (7 values) in AlN and its alloys."], "members": [{"member": "n = 0 (Al48N48)", "r²SCAN+rVV10": 6.8, "r²SCAN": 6.4, "PBEsol": 7.6, "LDA": 7.9, "HSE06": 7.1}, {"member": "n = 1 (Al45Mg2TaN48)", "r²SCAN+rVV10": 8.0, "r²SCAN": 7.5, "PBEsol": 8.9, "LDA": 9.4, "HSE06": 8.3}, {"member": "n = 2 (Al42Mg4Ta2N48)", "r²SCAN+rVV10": 9.3, "r²SCAN": 8.8, "PBEsol": 10.2, "LDA": 11.0, "HSE06": 9.6}, {"member": "n = 4 (Al36Mg8Ta4N48)", "r²SCAN+rVV10": 11.2, "r²SCAN": 10.4, "PBEsol": 12.3, "LDA": 13.3, "HSE06": 11.3}, {"member": "n = 6 (Al30Mg12Ta6N48)", "r²SCAN+rVV10": 15.4, "r²SCAN": 14.1, "PBEsol": 17.1, "LDA": 18.9, "HSE06": 15.4}, {"member": "n = 8 (Al24Mg16Ta8N48)", "r²SCAN+rVV10": 36.5, "r²SCAN": 31.2, "PBEsol": 44.6, "HSE06": 35.5}], "agreement": {"margin": 0.15, "all methods": {"on_each_member's_sign": {"agree": 6, "disagree": 0}, "on_each_pair's_order": {"agree": 15, "disagree": 0}}, "r²SCAN against r²SCAN+rVV10": {"on_each_member's_sign": {"agree": 6, "disagree": 0}, "on_each_pair's_order": {"agree": 15, "disagree": 0}, "mean_difference": -1.47, "mean_absolute_difference_as_percent_of_the_mean_size": 10.1, "mean_absolute_difference_in_changes_between_members_as_percent_of_their_mean_size": 15.8}, "PBEsol against r²SCAN+rVV10": {"on_each_member's_sign": {"agree": 6, "disagree": 0}, "on_each_pair's_order": {"agree": 15, "disagree": 0}, "mean_difference": 2.25, "mean_absolute_difference_as_percent_of_the_mean_size": 15.5, "mean_absolute_difference_in_changes_between_members_as_percent_of_their_mean_size": 22.7}, "HSE06 against r²SCAN+rVV10": {"on_each_member's_sign": {"agree": 6, "disagree": 0}, "on_each_pair's_order": {"agree": 15, "disagree": 0}, "mean_difference": 0.0, "mean_absolute_difference_as_percent_of_the_mean_size": 2.3, "mean_absolute_difference_in_changes_between_members_as_percent_of_their_mean_size": 4.4}, "LDA against r²SCAN+rVV10": {"on_each_member's_sign": {"agree": 5, "disagree": 0}, "on_each_pair's_order": {"agree": 10, "disagree": 0}, "mean_difference": 1.96, "mean_absolute_difference_as_percent_of_the_mean_size": 19.3, "mean_absolute_difference_in_changes_between_members_as_percent_of_their_mean_size": 27.0}}}, {"quantity": "the wurtzite phase's C33, in GPa", "methods_and_checks": ["DFT, for one domain at 0 K, from structures that the learned potential PET-MAD proposed. Each functional has its own relaxations. Against measurements, the stiffness of stress-free cells in r²SCAN+rVV10 had errors of −16 to +14% (19 values) in AlN and its alloys."], "members": [{"member": "n = 0 (Al48N48)", "r²SCAN+rVV10": 384.0, "r²SCAN": 384.0, "PBEsol": 354.0, "LDA": 371.0, "HSE06": 381.0}, {"member": "n = 1 (Al45Mg2TaN48)", "r²SCAN+rVV10": 354.0, "r²SCAN": 354.0, "PBEsol": 325.0, "LDA": 339.0, "HSE06": 350.0}, {"member": "n = 2 (Al42Mg4Ta2N48)", "r²SCAN+rVV10": 327.0, "r²SCAN": 327.0, "PBEsol": 299.0, "LDA": 312.0, "HSE06": 323.0}, {"member": "n = 4 (Al36Mg8Ta4N48)", "r²SCAN+rVV10": 285.0, "r²SCAN": 285.0, "PBEsol": 260.0, "LDA": 270.0, "HSE06": 282.0}, {"member": "n = 6 (Al30Mg12Ta6N48)", "r²SCAN+rVV10": 233.0, "r²SCAN": 235.0, "PBEsol": 210.0, "LDA": 216.0, "HSE06": 229.0}, {"member": "n = 8 (Al24Mg16Ta8N48)", "r²SCAN+rVV10": 141.0, "r²SCAN": 152.0, "PBEsol": 111.0, "HSE06": 140.0}], "agreement": {"margin": 1.5, "all methods": {"on_each_member's_sign": {"agree": 6, "disagree": 0}, "on_each_pair's_order": {"agree": 15, "disagree": 0}}, "r²SCAN against r²SCAN+rVV10": {"on_each_member's_sign": {"agree": 6, "disagree": 0}, "on_each_pair's_order": {"agree": 15, "disagree": 0}, "mean_difference": 2.17, "mean_absolute_difference_as_percent_of_the_mean_size": 0.8, "mean_absolute_difference_in_changes_between_members_as_percent_of_their_mean_size": 3.8}, "PBEsol against r²SCAN+rVV10": {"on_each_member's_sign": {"agree": 6, "disagree": 0}, "on_each_pair's_order": {"agree": 15, "disagree": 0}, "mean_difference": -27.5, "mean_absolute_difference_as_percent_of_the_mean_size": 9.6, "mean_absolute_difference_in_changes_between_members_as_percent_of_their_mean_size": 3.1}, "HSE06 against r²SCAN+rVV10": {"on_each_member's_sign": {"agree": 6, "disagree": 0}, "on_each_pair's_order": {"agree": 15, "disagree": 0}, "mean_difference": -3.17, "mean_absolute_difference_as_percent_of_the_mean_size": 1.1, "mean_absolute_difference_in_changes_between_members_as_percent_of_their_mean_size": 1.2}, "LDA against r²SCAN+rVV10": {"on_each_member's_sign": {"agree": 5, "disagree": 0}, "on_each_pair's_order": {"agree": 10, "disagree": 0}, "mean_difference": -15.0, "mean_absolute_difference_as_percent_of_the_mean_size": 4.7, "mean_absolute_difference_in_changes_between_members_as_percent_of_their_mean_size": 2.2}}}]}